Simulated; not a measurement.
{"formula": "Rb3Sc3CrTe8", "space_group": "R-3m", "property": "relaxed structure and formation energy", "method": {"name": "r²SCAN+rVV10", "program": "dft"}, "notes": ["A learned potential took the relaxation's first steps, and DFT finished it. No distortion of lower symmetry was looked for, except any that an order of spins or orbitals brings, so the crystal may be unstable against one.", "The values with spin–orbit coupling rest on a further run, with no atom moved and the spins started along c. All the others leave it out.", "The hull is built from a list of measured and predicted phases of these elements, in the same method. Most of those were relaxed by a learned potential and then loosely by DFT, which in a few left the potential's cell as it was.", "In our tests the cohesive energies of 22 transition metals missed by 0.4 eV per atom on average, and a compound carries its elements' errors in proportion.", "The states at the Fermi level are averaged over about 0.1 eV.", "A label such as Te1 counts that element's sites, in the structure's order.", "Our list of phases has no other structure of this formula, so none was compared.", "r²SCAN+rVV10 can give a metal moments that are too large, or that the real one lacks, and can choose the wrong order."], "values": {"formation_energy_eV_per_atom": -1.213, "energy_above_hull_meV_per_atom": 44, "cohesive_energy_eV_per_atom": 3.81, "band_gap_eV": 0.0, "states_at_fermi_level_per_eV_per_atom": 0.16, "unenhanced_sommerfeld_coefficient_mJ_per_K2_per_mol_of_atoms": 0.37, "density_g_per_cm3": 4.72, "volume_Å3_per_atom": 34.32, "magnetic_order": "antiferromagnetic", "kind_of_order_is_decided_in_this_method": true, "net_moment_μB_per_formula_unit": 0.0, "formation_energy_with_spin_orbit_eV_per_atom": -1.211, "band_gap_with_spin_orbit_eV": 0.0, "states_at_fermi_level_with_spin_orbit_per_eV_per_atom": 0.21, "dimensions_of_bonding": 3, "is_polar": false, "nearest_neighbours_Å": {"Cr–Te": 2.81, "Sc–Te": 2.92, "Rb–Te": 3.58}, "neighbours": {"Rb": "6 Te (2 at 3.58 and 4 at 3.60 Å)", "Sc": "6 Te at 2.92 Å [ScTe₆ octahedron, angles 86 to 94°]", "Cr": "6 Te at 2.81 Å [CrTe₆ octahedron]", "Te1": "3 Sc at 2.92 Å and 3 Rb at 3.58 Å", "Te2": "1 Cr at 2.81 Å, 2 Sc at 2.92 Å and 2 Rb at 3.60 Å"}, "lowest_mixture_of_other_formulas": [{"formula": "RbScTe2", "space_group": "R-3m", "share_of_atoms": 0.62, "formation_energy_eV_per_atom": -1.474, "structure_is_by_analogy": true}, {"formula": "RbCr5Te8", "space_group": "C2/m", "share_of_atoms": 0.187, "formation_energy_eV_per_atom": -0.573, "structure_is_from": "the Materials Project"}, {"formula": "RbSc3Te5", "space_group": "C2/m", "share_of_atoms": 0.135, "formation_energy_eV_per_atom": -1.473, "structure_is_by_analogy": true}, {"formula": "Rb2Te5", "space_group": "C2/m", "share_of_atoms": 0.058, "formation_energy_eV_per_atom": -0.642, "structure_is_from": "the Materials Project"}], "energy_above_that_mixture_meV_per_atom": 44}, "structure": {"cell": {"a": 8.255, "c": 26.164}, "sites": [["Rb", "9d", 0.5, 0, 0.5], ["Sc", "9e", 0.5, 0, 0], ["Cr", "3a", 0, 0, 0], ["Te", "6c", 0, 0, 0.269], ["Te", "18h", 0.1609, 0.8391, 0.062]], "relaxed_in": "r²SCAN+rVV10", "before_relaxation": {"source": "a calculated one from the Alexandria database", "space_group": "R-3m", "cell": {"a": 8.307, "c": 26.561}, "sites": [["Rb", "9d", 0.5, 0, 0.5], ["Sc", "9e", 0.5, 0, 0], ["Cr", "3a", 0, 0, 0], ["Te", "6c", 0, 0, 0.2694], ["Te", "18h", 0.1599, 0.8401, 0.061]]}}, "notes_on_the_results": {"notes": ["Through its 6 Te, Sc shares edges with 4 Sc and 2 Cr. Through its 6 Te, Cr shares edges with 6 Sc. That count leaves out Rb.", "The formation energy is relative to bcc Rb, hcp Sc (ferromagnetic in r²SCAN+rVV10, unlike the real metal; the moments lower that metal by about 40 meV per Sc atom), antiferromagnetic bcc Cr and trigonal Te.", "Its Fermi level lies about 0.5 eV below a gap of about 0.7 eV, with 2 holes between them for every 30 atoms."], "on_the_method": {"known_error": "On compounds with a large volume per atom in our tests, it missed measured formation enthalpies by 0.06 eV per atom and volumes by 1.7% on average. Its competing phases and elements may have used any of our builds. Put on one zero, their energies agreed within 0.13 meV per atom in nine of ten, but about one magnetic run in fifty ended in another state."}}, "run_times": {"relaxation_and_ground_state": ["The learned potential PET-OMat, first guess at the structure, which DFT may not use (15 atoms): 11 s on 4 vCPUs (AMD EPYC).", "r²SCAN+rVV10 single point (15 atoms, 25 k-points, spin-polarised): 32 s on 4 vCPUs (Intel Xeon).", "r²SCAN+rVV10 single point, 12 runs (spin-polarised): from 6 s (15 atoms, 50 k-points, light settings) to 2.1 min (30 atoms, 100 k-points) on 16 vCPUs, summing to 6.0 min.", "r²SCAN+rVV10 relaxation (15 atoms, 108 k-points, spin-polarised, 4 steps): 12 s on 16 vCPUs (AMD EPYC).", "r²SCAN+rVV10 single point with band energies (30 atoms, 100 k-points, bands at 89 k-points, spin-polarised): 80 s on 16 vCPUs (AMD EPYC).", "r²SCAN+rVV10 single point with density of states (30 atoms, 24 k-points, 192-point k-mesh for the density of states, spin-polarised): 2.0 min on 16 vCPUs (Intel Xeon).", "r²SCAN+rVV10+SOC single point with density of states (30 atoms, 24 k-points, 192-point k-mesh for the density of states): 2.4 min on 16 vCPUs (AMD EPYC).", "Together these used 3.2 vCPU-hours."]}}